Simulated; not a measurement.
{"formula": "Cd2SiS4", "space_group": "I-42m", "property": "effective masses", "method": {"name": "r²SCAN+rVV10 without spin–orbit coupling or phonons, as the bare bands' conductivity masses, averaged over each edge's carriers at 300 K", "program": "The DFT code and BoltzTraP2 26.3.1", "known_error": "In our tests against HSE06 with spin–orbit coupling, r²SCAN's mean masses were 8% off for the electrons of 12 semiconductors and 13% off for the holes of nine, which were mostly too light."}, "notes": ["A carrier's mass is the harmonic mean over directions.", "The distance to the next band is the least at one k-point, among the states within 0.1 eV of the edge.", "Coordinates of k are in the reciprocal axes of the conventional cell.", "The remaining notes are on the crystal's structure and ground state.", "The gap in r²SCAN+rVV10 is typically 20 to 30% too narrow, by our tests."], "structure": {"cell": {"a": 5.929, "c": 9.642}, "sites": [["Cd", "4d", 0, 0.5, 0.25], ["Si", "2a", 0, 0, 0], ["S", "8i", 0.2235, 0.2235, 0.1046]], "relaxed_in": "r²SCAN+rVV10", "starting_structure": "a calculated one, made by putting other elements into a structure from the Materials Project or the Crystallography Open Database and relaxing it with the learned potential PET-OMat"}, "values": {"electron_mass_mₑ": 0.27, "electron_masses_by_direction_mₑ": {"in the ab plane": 0.24, "along c": 0.34}, "electron_density_of_states_mass_mₑ": 0.27, "effective_density_of_conduction_states_at_300_K_per_cm3": 3.4e+18, "conduction_bottom_at": "Γ", "distance_to_the_next_conduction_band_eV": 1.47, "hole_mass_mₑ": 0.91, "hole_masses_by_direction_mₑ": {"in the ab plane": 1.1, "along c": 0.72}, "hole_density_of_states_mass_mₑ": 1.4, "effective_density_of_valence_states_at_300_K_per_cm3": 4.1e+19, "valence_top_at": "zone-boundary point k = (0.5, 0.5, 0)", "distance_to_the_next_valence_band_eV": 0.49}, "ground_state": {"method": "r²SCAN+rVV10", "program": "dft", "energy_above_hull_meV_per_atom": 7, "magnetic_order": "none"}, "run_times": {"this_property": ["r²SCAN+rVV10 single point with band energies, 2 runs (7 atoms, 75 k-points): 13 s (bands at 40 k-points) and 17 s (bands at 49 k-points) on 4 vCPUs (Intel Xeon).", "r²SCAN+rVV10 single point with band energies, 4 runs (7 atoms, 75 k-points): from 6 s to 15 s (both of those: bands at 320 k-points) on 16 vCPUs, summing to 39 s.", "BoltzTraP2, band interpolation and Boltzmann transport (7 atoms, 3 bands, 435 irreducible k-points): 13 s on 4 vCPUs (Intel Xeon).", "Together these used 13 vCPU-minutes."]}}